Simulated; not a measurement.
{"subject": "Diffusion of one Al adatom on Al(111) with Au in a quarter of its top layer", "series": ["Adatoms on Al(111) with Au in a quarter of its top layer, in which the adatom changes", "Al adatoms on Al(111), with a solute in a quarter of its top layer, in which the solute changes"], "substrate": "The cell has Al₆₀Au₄ and one adatom, in 11.28 × 11.28 Å at 60°, and is 22.4 Å high. It was cut from the fcc crystal (a = 3.990 Å in r²SCAN+rVV10), with close-packed rows along x, and its lowest 32 atoms are held. The added element's arrangement is a chosen model, p(2×2), and wasn't compared with others, such as mixed, clustered or misfitted ones. The clean slab was relaxed in each semilocal method, also from one random shake, which found nothing lower by over 0.02 eV. The lowest site's slab was also relaxed without its adatom. That found nothing lower in r²SCAN+rVV10, PBEsol and RPBE. No other reconstruction was tried, whatever the real face does.", "method": {"r²SCAN+rVV10": "Plane-wave PAW in the DFT code, with a cutoff of 450 eV (the middle of a smooth one), 3 × 3 k-points centred on Γ, Gaussian smearing of 0.15 eV extrapolated to zero, and a dipole correction. Sites and saddles were run without spin, unless a test of each found a lower magnetic state. Each site and saddle is converged to 0.03 eV/Å on DFT's own forces, and each saddle's DFT curvature along its path is negative or nearly zero, unless a doubt says otherwise. Forces had an SCF tolerance of 1e-6 eV an atom, which is looser than the default. Each energy had the default, and the program's search for lower electronic states.", "PBEsol": "Converged in the same way at its own lattice constant (+0.6%), with a cutoff of 420 eV. Its points began at r²SCAN+rVV10's, and it had no search of its own for other sites or paths.", "RPBE": "Converged in the same way at its own lattice constant (+1.9%), with a cutoff of 420 eV. It had a search of its own, from r²SCAN+rVV10's paths.", "search": "The learned potential PET-MAD-S v1.6.0, corrected to this case's 50 r²SCAN+rVV10 points, proposed the structures. From 9 unlike places it found 3 sites and traced 5 paths between sites, and 5 exchanges with one surface atom, of which DFT followed the lowest if it came within about 0.6 eV of the hops. Every energy here is DFT's, but which sites a saddle joins, and the stability of each point in other directions, rest on that corrected potential.", "left_out": "The energies have no zero-point or thermal part, and no spin–orbit coupling. The cell is neutral, and the surface has no defects but those named."}, "known_errors": ["No measurement on a strained, capped, alloyed or partly covered metal was compared. Against 87 measured barriers on flat faces, mostly of metals, r²SCAN+rVV10's median error is 26% (0.08 eV), more often too high than too low, which misses our mark of 20%. Between cases that share an adatom or a substrate and differ by over 0.1 eV, it has the right order in 169 of 186 pairs, with a mean error of 47% of the mean difference. The measurements have errors too, and those of different laboratories sometimes differ severalfold. On the 67 that all three have, the median errors are 25% in r²SCAN+rVV10, 26% in PBEsol and 19% in RPBE.", "Against 26 measured adsorption energies of metal atoms, nearly all on metals, r²SCAN+rVV10's median error is 26% (0.53 eV; always guessing the measured median gives 15%), and it binds too strongly in 21. That misses our mark of 10%.", "A harder search from other starts, begun on another potential, was made for 24 random cases of this sort. It changed none of 31 barriers by over 0.03 eV, and 2 more had a value in only one of the searches. Rearranged structures are only met by chance, and it met one over 0.1 eV below the usual search's lowest in 1 of those cases. In one its lowest site was 1.6 eV (20%) higher.", "In 15 random cases on flat metals, two more layers with a finer k-mesh and more vacuum changed barriers by a mean of 0.01 eV (2% of their mean size) and at most 0.03 eV, and adsorption energies by a mean of 0.04 eV (1% or less of their mean size) and at most 0.14 eV. In 1 case the larger cell gave no barrier. In one more the two cells' lowest sites were unlike structures, 2.8 eV apart.", "In 11 random cases on flat metals, a wider cell changed barriers by a mean of 0.01 eV (3% of their mean size) and at most 0.07 eV, and adsorption energies by a mean of 0.04 eV (1% of their mean size) and at most 0.11 eV. In one more the two cells' lowest sites were unlike structures, 1.1 eV apart."], "meanings": "An adsorption energy is from the clean slab and the free atom, and is negative where the atom binds. A barrier for hopping is the highest saddle on the lowest route that was found from the adatom's lowest site to a copy of it, less that site's energy. A structure counts as rearranged, and not as a site, if an atom of the slab has left its place, or if the adatom lies over 2 Å below where it would touch the slab from above (by covalent radii). In an exchange the adatom takes a surface atom's place, and that atom becomes the adatom. Its barrier also counts from the lowest site.", "doubts": ["Some of these results are doubtful; see the notes after them."], "energies_eV": {"barrier for hopping, in the easiest direction": {"r²SCAN+rVV10": 0.223, "PBEsol": 0.323, "RPBE": 0.259}, "barrier for exchange with a surface atom": {"r²SCAN+rVV10": 0.353, "PBEsol": 0.446}, "adsorption energy": {"r²SCAN+rVV10": -2.809, "PBEsol": -3.03, "RPBE": -2.465}}, "not_found": ["The barrier for exchange with a surface atom isn't given in RPBE, as RPBE's lowest route ends halfway, with the two atoms sharing one place, and the rest of the way may be far higher. That route's top lies 0.11 eV above the site."], "agreement_between_methods": ["The barrier for hopping spans 0.100 eV among these 3 methods, or 37% of their mean size.", "The adsorption energy spans 0.565 eV among these 3 methods, or 20% of their mean size.", "Of the easiest hop and exchange, the easiest hop is lower in r²SCAN+rVV10 and PBEsol.", "They agree on the sign of each energy that more than one of them gives."], "rates_per_second": {"about": "At 25, 100, 250 and 400 °C, for crossing one copy of that saddle from the site that its barrier counts from, by transition-state theory with no tunnelling or recrossing. Every method takes r²SCAN+rVV10's prefactors, which treat the adatom alone, on a held slab, as a quantum harmonic oscillator. The prefactors haven't been checked against measurements, and an error of 0.1 eV in a barrier changes a rate 49-fold at 25 °C and 5.6-fold at 400 °C.", "hopping, in the easiest direction": {"prefactor": "5.2e12, 5.1e12, 5.1e12, 5.1e12 (from vibrations of 4.0, 6.2 and 6.6 THz at the site, and 4.9 and 6.6 THz across the saddle)", "r²SCAN+rVV10": "8.8e8, 5.0e9, 3.6e10, 1.1e11", "PBEsol": "1.8e7, 2.2e8, 3.9e9, 1.9e10", "RPBE": "2.2e8, 1.6e9, 1.6e10, 5.8e10", "fastest_over_slowest": "49, 22, 9.2, 5.6"}, "exchange with a surface atom": {"prefactor": "5.2e12, 5.1e12, 5.1e12, 5.1e12 (assumed to be that for hopping in the easiest direction, so these rates may be tenfold off or more)", "r²SCAN+rVV10": "5.6e6, 8.7e7, 2.0e9, 1.1e10", "PBEsol": "1.5e5, 4.9e6, 2.6e8, 2.3e9", "fastest_over_slowest": "37, 18, 7.9, 5"}}, "routes_in_r²SCAN+rVV10": {"barrier for hopping, in the easiest direction": "Routes of this height span the whole plane. On the corrected potential one of them has 3 moves, of 2.1, 2.1 and 2.0 Å, and advances by (2.8, 4.9) Å.", "barrier for exchange with a surface atom": "On the corrected potential the Au atom that is pushed out ends 2.5 Å from where the adatom was."}, "sites_and_saddles_in_r²SCAN+rVV10": {"lowest site": {"place": "0.4 Å from an hcp hollow (above an atom of the second layer)", "nearest_neighbours_A": "1 Au at 2.52, 2 Al at 2.63", "height_over_the_clean_slab's_outermost_atom_A": 1.77, "most_displaced_atom_of_the_slab": "Au, by 0.54 Å", "adatom's_Hirshfeld_moment_muB": 0.0, "change_in_the_work_function_eV": 0.06, "atoms_around_the_adatom_A": "Al 0.00 0.00 0.00; Au 1.55 0.87 -1.78; Al -1.97 0.54 -1.65; Al -0.50 -1.99 -1.64; Al -0.31 2.86 -1.70; Al 2.35 -1.73 -1.71; Al -0.34 -0.21 -3.91"}, "saddle of the hop": {"energy_over_the_lowest_site_eV": 0.223, "place": "0.4 Å from a bridge", "nearest_neighbours_A": "2 Al at 2.61, 1 Al at 2.81", "height_over_the_clean_slab's_outermost_atom_A": 2.11, "most_displaced_atom_of_the_slab": "Al, by 0.15 Å", "adatom's_Hirshfeld_moment_muB": 0.0, "change_in_the_work_function_eV": 0.12, "adatom's_rough_share_of_the_motion_along_the_path": 0.72, "atoms_around_the_adatom_A": "Al 0.00 0.00 0.00; Al -0.43 1.55 -2.06; Al 1.12 -1.15 -2.06; Al -1.73 -1.00 -1.98; Au 2.44 1.41 -2.20; Au -3.29 1.48 -2.23; Au -0.36 -3.60 -2.23"}, "saddle of the exchange": {"energy_over_the_lowest_site_eV": 0.353, "nearest_neighbours_A": "1 Au at 2.40, 2 Al at 2.59", "height_over_the_clean_slab's_outermost_atom_A": 1.39, "most_displaced_atom_of_the_slab": "Au, by 2.18 Å, with its neighbours 1 Al at 2.40, 2 Al at 2.46 Å", "adatom's_Hirshfeld_moment_muB": 0.0, "change_in_the_work_function_eV": 0.13, "adatom's_rough_share_of_the_motion_along_the_path": 0.49, "atoms_around_the_adatom_A": "Al 0.00 0.00 0.00; Au 2.07 1.20 0.22; Al -0.65 -2.11 -1.35; Al -2.15 0.49 -1.35; Al -0.50 2.79 -1.30; Al 2.17 -1.83 -1.30; Al -0.52 -0.30 -3.55; Al 3.83 0.50 -1.36; Al 2.35 3.07 -1.36"}, "end of the exchange": {"nearest_neighbours_A": "1 Au at 2.49, 2 Al at 2.77", "height_over_the_clean_slab's_outermost_atom_A": 0.1, "most_displaced_atom_of_the_slab": "Au, by 2.55 Å, with its neighbours 3 Al at 2.49 Å", "place": "in the place of the atom that it pushed out", "adatom's_Hirshfeld_moment_muB": 0.0, "change_in_the_work_function_eV": 0.08, "atoms_around_the_adatom_A": "Al 0.00 0.00 0.00; Au 1.55 -0.89 1.74; Al -1.36 2.42 -0.09; Al -2.77 -0.04 -0.09; Al 0.09 1.57 -2.37; Al -1.31 -0.87 -2.37; Al -1.34 -2.53 -0.07; Al 1.52 2.42 -0.07; Al 1.51 -0.87 -2.29; Al 3.03 0.01 -0.03; Al 1.50 -2.64 -0.03; Al -2.72 1.57 -2.43; Al 2.90 1.56 -2.42; Al 0.10 -3.29 -2.42"}, "other site 1": {"energy_over_the_lowest_site_eV": 0.22, "place": "an fcc hollow (above no atom of the second layer)", "nearest_neighbours_A": "2 Al at 2.66, 1 Al at 2.67", "height_over_the_clean_slab's_outermost_atom_A": 2.14, "most_displaced_atom_of_the_slab": "Au, by 0.11 Å", "adatom's_Hirshfeld_moment_muB": 0.0, "change_in_the_work_function_eV": 0.13, "atoms_around_the_adatom_A": "Al 0.00 0.00 0.00; Al 0.00 1.69 -2.06; Al 1.46 -0.85 -2.06; Al -1.47 -0.85 -2.06; Au 2.90 1.67 -2.26; Au -2.90 1.67 -2.27; Au 0.00 -3.35 -2.27"}}, "in_the_other_searches": {"RPBE": {"lowest site": {"nearest_neighbours_A": "1 Au at 2.50, 1 Al at 2.64, 1 Al at 2.67", "size_of_the_adatom's_moment_muB": 0.0}, "saddle of the easiest hop": {"place": "0.3 Å from a bridge", "nearest_neighbours_A": "2 Al at 2.65, 1 Al at 2.85", "size_of_the_adatom's_moment_muB": 0.0}}}, "clean_surface": {"work_function_eV": {"r²SCAN+rVV10": 4.14, "PBEsol": 4.13, "RPBE": 4.0}, "top_layer's_d_band_centre_from_the_Fermi_level_eV": {"r²SCAN+rVV10": {"Au": -5.1}}}, "free_atom": {"moment_muB": {"r²SCAN+rVV10": 1.0, "PBEsol": 1.0, "RPBE": 1.0}}, "notes_on_the_results": {"doubts": ["RPBE converged on a lower saddle than the one given, which the search's last paths don't include, so it may have missed a lower route.", "RPBE converged on a lower minimum than the one given, which the search's last paths don't include, so it may have missed a lower site.", "The search met a structure in which the atom has gone beneath the surface, or displaced or reacted with its atoms, and which is 0.10 eV lower in RPBE. So any barriers are those of a metastable adatom, and the barrier to that structure, which wasn't calculated, may be lower."]}, "run_times": ["r²SCAN+rVV10 relaxation of a bulk metal in the DFT code (1 atoms): 7 s on 8 vCPUs (AMD EPYC).", "r²SCAN+rVV10 relaxation of a clean slab (64 atoms): 147 s on 16 vCPUs (AMD EPYC).", "search for sites and paths on the learned potential PET-MAD-S v1.6.0 (65 atoms): 312 s on 8 vCPUs (Intel Xeon).", "r²SCAN+rVV10 single points that steer the search in the DFT code, 8 runs (65 atoms): 8 to 21 s each on one H100.", "search for sites and paths on the learned potential PET-MAD-S v1.6.0, corrected to the DFT points so far, 12 runs (65 atoms): 358 to 6,731 s each on 8 vCPUs (AMD EPYC, Intel Xeon).", "r²SCAN+rVV10 points that settle a minimum, and its search for lower states, in the DFT code, 4 runs (65 atoms): 27 to 63 s each on one H100.", "r²SCAN+rVV10 points that settle a saddle, and its search for lower states, in the DFT code, 5 runs (65 atoms): 29 to 54 s each on one H100.", "r²SCAN+rVV10 single point of a clean slab, with the search for lower states, in the DFT code, 2 runs (64 atoms): 16 to 27 s each on one H100.", "r²SCAN+rVV10 states of a free atom in the DFT code (1 atoms): 222 s on 8 vCPUs (AMD EPYC).", "r²SCAN+rVV10 single points for the adatom's vibrations in the DFT code, 2 runs (65 atoms): 20 to 26 s each on one H100.", "PBEsol relaxation of a bulk metal in the DFT code (1 atoms): 5 s on 8 vCPUs (AMD EPYC).", "PBEsol relaxation of a clean slab, 3 runs (64 atoms): 10 to 22 s each on one H100.", "PBEsol single point of a clean slab, with the search for lower states, in the DFT code, 2 runs (64 atoms): 14 to 17 s each on one H100.", "PBEsol states of a free atom in the DFT code (1 atoms): 65 s on 8 vCPUs (AMD EPYC).", "PBEsol points that settle a minimum, and its search for lower states, in the DFT code, 3 runs (65 atoms): 28 to 58 s each on one H100.", "PBEsol points that settle a saddle, and its search for lower states, in the DFT code, 2 runs (65 atoms): 37 s each on one H100.", "RPBE relaxation of a bulk metal in the DFT code (1 atoms): 6 s on 8 vCPUs (AMD EPYC).", "RPBE relaxation of a clean slab, 3 runs (64 atoms): 11 to 20 s each on one H100.", "RPBE single point of a clean slab, with the search for lower states, in the DFT code, 2 runs (64 atoms): 13 to 15 s each on one H100.", "RPBE states of a free atom in the DFT code (1 atoms): 41 s on 8 vCPUs (AMD EPYC).", "RPBE points that settle a minimum, and its search for lower states, in the DFT code, 7 runs (65 atoms): 24 to 95 s each on one H100.", "RPBE points that settle a saddle, and its search for lower states, in the DFT code, 10 runs (65 atoms): 30 to 66 s each on one H100.", "RPBE single points that steer the search in the DFT code, 13 runs (65 atoms): 8 to 16 s each on one H100.", "search for sites and paths on the learned potential PET-MAD-S v1.6.0, corrected to the DFT points so far, 6 runs (65 atoms): 397 to 1,486 s each on 16 vCPUs (AMD EPYC, Intel Xeon).", "r²SCAN+rVV10 relaxation of a clean slab (64 atoms): 11 s on one H100."]}